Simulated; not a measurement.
{"material": "amorphous SiO₂/largely crystalline HfO₂ with an oxide layer of 50% Dy and 50% Sm", "family": "dipole layers between amorphous silica and largely crystalline hafnia", "design": {"dopant": "Dy", "codopant": "Sm", "share": 50}, "added_cations_1e14_per_cm2": {"Dy": 3.63, "Sm": 3.63}, "method": "Learned potentials made this structure. NEP89 quenched the two films, and PET-MAD relaxed them, and then, with every mass set to 25 u, melted the middle of the stack at 5000 K, held it at 3200 K for 4.5 ps, cooled it to 1400 K in 9 ps and then to 100 K, and relaxed it. r²SCAN in our DFT code at 500 eV (PAW, Γ point, dipole correction) then relaxed it for up to 12 steps, towards 0.12 eV/Å. Atoms tagged 0 stayed where the potentials put them, and those tagged 2 moved as one body. The undoped stacks' and crystalline oxides' values were calculated beforehand in our DFT code, with the same PAW files. A threshold shift is the vacuum step of a blank, which is the same stack with a layer of HfO₂, less this stack's. The learned potential is poor for open 4f shells, so it melted Y in place of Dy, and only the DFT relaxation tells the two apart. There Dy is trivalent, with its 4f electrons held in the core, so their levels are left out of the gap. The learned potential is poor for open 4f shells, so it melted Y in place of Sm, and only the DFT relaxation tells the two apart. There Sm is trivalent, with its 4f electrons held in the core, so their levels are left out of the gap.", "check_against_measurements": "This method missed its check: for six elements, differences between mean shifts were 0.32 V off, where 0.25 was allowed and predicting no change gives 0.44. That supports a large change's direction, and not its size. The other quantities are unchecked. Measured with Dy alone, in other stacks: about −0.25 V from a 1 nm cap, of which an unknown share reached the interface (Van Elshocht et al., Journal of Vacuum Science and Technology B 27, 209, 2009). No measured shift was compared for Sm.", "limits": "There is no silicon channel, gate metal or fixed charge, and the layer was put at the interface by hand. The potentials have no explicit long-range electrostatics. PET-MAD's energies favour large dipoles more than r²SCAN's do, so it probably exaggerates differences between layers. The slab's free faces can set its gap. The melt's height is fixed by an assumed volume for each oxide, which the added thickness mostly repeats.", "note": "This is one small glass. Its step scatters from glass to glass by 0.6 to 1.2 V, depending on the layer, so only the mean of many is a prediction. A state's shares are as our DFT code divides it among the atoms, and another division would give other shares.", "caution": "Some of these results are doubtful; see the notes after them.", "zero_of_the_shifts": "The blank only adds HfO₂ to HfO₂, which should shift nothing, yet its vacuum step lies 0.26 ± 0.05 V from that of the stack with no layer, for an unknown cause. So the zero of these shifts is unsure by about that much, and those from the blank were mostly more negative than the measured ones.", "threshold_shift_of_all_cells_V": {"mean": -0.524, "standard_error": 0.077, "cells": 128, "mean_from_the_stack_with_no_layer": -0.259}, "r2SCAN": {"vacuum_step_hafnia_less_silica_eV": 0.095, "slab_gap_eV": 3.709, "highest_filled_state_shares": {"Si": 0.0, "O": 0.95, "Hf": 0.04, "Sm": 0.0, "Dy": 0.0}, "lowest_empty_state_shares": {"Si": 0.06, "O": 0.63, "Hf": 0.03, "Sm": 0.11, "Dy": 0.17}, "threshold_shift_V": -1.639, "largest_force_left_eV_per_angstrom": 0.112, "dopants": {"Dy": {"effective_coordination_number": 4.94, "oxygen_bond_angstrom": 2.223, "share_of_its_oxygens_on_Si": 0.18, "share_of_its_oxygens_on_Hf": 0.82}, "Sm": {"effective_coordination_number": 5.28, "oxygen_bond_angstrom": 2.285, "share_of_its_oxygens_on_Si": 0.17, "share_of_its_oxygens_on_Hf": 0.89}}, "Si_O_Si_bridges": 45, "oxygens_on_one_Si": 6, "O_O_bonds": 0}, "structure_from_the_learned_potentials": {"cell_angstrom": [10.5, 10.5, 29.0], "elements": "Si O Si Si Si O O O O Si O O Si O O O O O Si O O Si O O Si Si O Si O Si O O O O Si O O Si O Si O O O Si Si O Si Si Si O Si O O O Si O O O O O O O O Si O O O O O Si O O Hf O Hf O O O O O O Hf O O O Hf Hf O Hf O O Hf Hf Hf O O Hf O Hf O O Hf Hf Hf O Hf O O O Hf O O Hf Hf Hf O O O O O O Hf O O Hf O O O O O O O O O O Hf O O Hf Hf O O O O O O O Sm O O O O Dy Dy Dy O Sm O O Sm Dy O Sm O", "tags": "00001001110001000001110011011001110110111000011011000011100110111100100022121212221221212222211121112112212222112212212112211122222111111211111111111111111111111111", "positions_angstrom": [[8.664, 9.329, 6.18], [10.185, 8.838, 6.119], [7.684, 6.596, 6.033], [7.259, 2.282, 8.458], [7.971, 8.683, 11.635], [2.057, 10.131, 6.101], [5.978, 1.662, 7.665], [2.728, 5.513, 11.181], [3.837, 7.797, 11.824], [2.762, 2.362, 9.065], [9.453, 3.037, 5.186], [3.985, 9.291, 7.576], [4.941, 5.082, 6.206], [10.278, 10.33, 9.623], [10.035, 4.465, 7.435], [1.264, 8.725, 8.164], [8.048, 9.364, 7.7], [1.68, 3.224, 8.232], [7.469, 8.053, 8.499], [3.834, 0.082, 12.359], [3.535, 7.322, 9.343], [4.075, 0.83, 13.795], [6.226, 5.941, 5.69], [8.746, 0.332, 5.569], [5.22, 4.416, 9.18], [3.866, 6.54, 10.727], [8.416, 2.32, 7.343], [9.178, 0.717, 10.447], [4.082, 3.261, 9.379], [5.539, 1.998, 6.119], [4.389, 0.881, 5.849], [0.518, 6.105, 12.402], [0.447, 7.949, 10.602], [7.947, 1.384, 9.633], [3.386, 0.126, 6.89], [2.118, 1.925, 10.495], [0.507, 4.908, 9.912], [2.026, 5.938, 6.053], [8.486, 10.271, 11.587], [3.661, 9.4, 11.305], [6.684, 3.676, 9.116], [6.88, 1.986, 5.196], [7.811, 8.13, 5.431], [4.512, 8.522, 8.877], [0.859, 4.606, 8.349], [10.046, 1.872, 11.187], [1.063, 2.086, 11.712], [1.22, 8.806, 6.543], [1.197, 5.085, 11.362], [5.133, 5.537, 10.401], [9.922, 4.499, 5.806], [8.8, 5.603, 5.41], [1.813, 5.718, 7.654], [5.887, 7.891, 8.358], [0.249, 7.709, 12.208], [1.236, 3.677, 12.198], [6.816, 8.684, 12.725], [4.932, 5.23, 7.809], [3.539, 5.602, 5.587], [2.259, 9.667, 10.509], [3.827, 2.424, 14.019], [0.9, 5.006, 5.29], [4.795, 9.509, 10.136], [0.95, 9.186, 9.677], [7.84, 8.138, 10.094], [9.176, 7.944, 12.47], [4.967, 3.49, 5.895], [1.839, 7.519, 5.8], [1.171, 8.478, 13.276], [8.409, 1.913, 5.772], [7.998, 6.759, 7.647], [3.024, 1.074, 8.134], [6.137, 5.132, 22.288], [7.248, 3.382, 21.998], [4.366, 10.333, 19.723], [9.97, 10.38, 21.8], [8.32, 3.393, 17.836], [7.579, 1.633, 23.812], [4.177, 8.079, 15.538], [4.77, 1.63, 23.764], [9.969, 3.375, 21.796], [3.472, 10.38, 23.387], [1.436, 1.926, 15.984], [2.0, 10.379, 21.995], [7.25, 10.384, 21.998], [1.791, 3.258, 14.445], [0.885, 1.629, 22.277], [5.883, 5.238, 20.082], [0.887, 8.63, 22.28], [2.328, 8.631, 23.81], [2.328, 1.632, 23.803], [8.725, 3.38, 23.385], [0.887, 5.128, 22.278], [9.675, 3.336, 19.684], [8.223, 6.895, 18.041], [1.276, 8.509, 15.999], [6.138, 8.634, 22.286], [5.694, 3.519, 18.259], [9.687, 6.849, 19.654], [5.75, 6.994, 18.038], [4.721, 10.382, 21.804], [4.432, 6.868, 19.634], [1.844, 5.108, 18.546], [8.724, 10.382, 23.387], [7.581, 5.131, 23.814], [1.836, 1.629, 18.28], [10.022, 1.631, 23.756], [4.771, 5.131, 23.763], [1.999, 6.88, 21.996], [6.134, 1.633, 22.287], [6.724, 9.079, 16.06], [5.49, 1.544, 16.517], [3.473, 6.879, 23.388], [3.47, 3.38, 23.387], [9.722, 10.394, 19.646], [9.968, 6.879, 21.796], [4.771, 8.629, 23.76], [3.072, 6.636, 18.004], [2.328, 5.13, 23.809], [0.554, 8.64, 20.068], [5.749, 1.602, 20.158], [8.727, 6.88, 23.388], [7.581, 8.636, 23.814], [0.663, 1.66, 20.083], [4.391, 3.348, 19.743], [3.349, 8.614, 19.781], [4.72, 6.88, 21.803], [10.023, 5.128, 23.753], [4.72, 3.38, 21.805], [2.0, 3.382, 21.992], [10.023, 8.625, 23.756], [5.66, 10.084, 18.204], [8.296, 10.294, 18.137], [5.884, 8.57, 20.173], [3.261, 1.601, 19.764], [7.185, 8.633, 18.538], [0.612, 5.057, 20.175], [7.249, 6.883, 22.003], [4.774, 10.181, 16.296], [7.084, 5.112, 18.336], [9.322, 0.689, 15.061], [8.618, 1.655, 19.89], [5.569, 0.383, 14.265], [3.091, 3.441, 17.932], [0.501, 3.35, 18.085], [0.512, 0.092, 18.038], [3.198, 10.478, 17.746], [9.742, 2.608, 16.227], [0.495, 6.622, 18.159], [6.321, 4.982, 16.226], [1.335, 1.415, 13.142], [8.574, 5.07, 19.801], [1.753, 8.553, 18.164], [0.931, 10.358, 14.906], [2.362, 7.157, 14.876], [2.844, 4.838, 15.131], [7.54, 10.117, 14.301], [3.297, 5.088, 19.994], [3.191, 0.051, 14.925], [4.664, 3.525, 16.22], [5.968, 7.056, 15.841], [0.006, 3.908, 14.82], [6.96, 1.576, 18.344], [8.586, 8.594, 19.973]]}, "structure_after_r2SCAN": {"cell_angstrom": [10.5, 10.5, 29.0], "elements": "Si O Si Si Si O O O O Si O O Si O O O O O Si O O Si O O Si Si O Si O Si O O O O Si O O Si O Si O O O Si Si O Si Si Si O Si O O O Si O O O O O O O O Si O O O O O Si O O Hf O Hf O O O O O O Hf O O O Hf Hf O Hf O O Hf Hf Hf O O Hf O Hf O O Hf Hf Hf O Hf O O O Hf O O Hf Hf Hf O O O O O O Hf O O Hf O O O O O O O O O O Hf O O Hf Hf O O O O O O O Sm O O O O Dy Dy Dy O Sm O O Sm Dy O Sm O", "tags": "00001001110001000001110011011001110110111000011011000011100110111100100022121212221221212222211121112112212222112212212112211122222111111211111111111111111111111111", "positions_angstrom": [[8.664, 9.329, 6.18], [10.185, 8.838, 6.119], [7.684, 6.596, 6.033], [7.259, 2.282, 8.458], [7.915, 8.622, 11.577], [2.057, 10.131, 6.101], [5.978, 1.662, 7.665], [2.695, 5.451, 11.103], [3.76, 7.741, 11.786], [2.756, 2.352, 9.065], [9.453, 3.037, 5.186], [3.985, 9.291, 7.576], [4.941, 5.082, 6.206], [10.212, 10.283, 9.565], [10.035, 4.465, 7.435], [1.264, 8.725, 8.164], [8.048, 9.364, 7.7], [1.68, 3.224, 8.232], [7.469, 8.053, 8.499], [3.669, 0.053, 12.277], [3.54, 7.296, 9.301], [3.864, 0.653, 13.771], [6.226, 5.941, 5.69], [8.746, 0.332, 5.569], [5.215, 4.404, 9.178], [3.831, 6.502, 10.688], [8.416, 2.32, 7.343], [9.113, 0.659, 10.4], [4.082, 3.243, 9.368], [5.539, 1.998, 6.119], [4.389, 0.881, 5.849], [0.518, 6.075, 12.388], [0.339, 7.885, 10.539], [7.867, 1.32, 9.607], [3.386, 0.126, 6.89], [2.086, 1.884, 10.463], [0.456, 4.913, 9.891], [2.026, 5.938, 6.053], [8.459, 10.192, 11.529], [3.57, 9.337, 11.276], [6.688, 3.678, 9.106], [6.88, 1.986, 5.196], [7.811, 8.13, 5.431], [4.512, 8.522, 8.877], [0.859, 4.606, 8.349], [9.971, 1.877, 11.033], [0.97, 2.031, 11.624], [1.22, 8.806, 6.543], [1.166, 5.04, 11.336], [5.115, 5.512, 10.399], [9.922, 4.499, 5.806], [8.8, 5.603, 5.41], [1.813, 5.718, 7.654], [5.887, 7.891, 8.358], [0.155, 7.665, 12.145], [1.157, 3.617, 12.123], [6.67, 8.554, 12.533], [4.932, 5.23, 7.809], [3.539, 5.602, 5.587], [2.176, 9.597, 10.479], [3.608, 2.238, 13.971], [0.9, 5.006, 5.29], [4.735, 9.496, 10.14], [0.871, 9.14, 9.66], [7.883, 8.068, 10.049], [9.082, 7.853, 12.442], [4.967, 3.49, 5.895], [1.839, 7.519, 5.8], [1.062, 8.466, 13.18], [8.409, 1.913, 5.772], [7.998, 6.759, 7.647], [3.024, 1.074, 8.134], [5.692, 4.761, 22.166], [6.804, 3.011, 21.875], [3.938, 9.969, 19.618], [9.525, 10.008, 21.678], [7.94, 3.099, 17.775], [7.135, 1.262, 23.689], [3.774, 7.809, 15.406], [4.326, 1.258, 23.641], [9.524, 3.004, 21.673], [3.028, 10.008, 23.264], [1.118, 1.727, 15.86], [1.556, 10.007, 21.872], [6.806, 10.013, 21.876], [1.514, 3.059, 14.357], [0.441, 1.258, 22.154], [5.447, 4.892, 19.982], [0.442, 8.258, 22.157], [1.884, 8.259, 23.687], [1.883, 1.261, 23.68], [8.28, 3.008, 23.262], [0.442, 4.757, 22.156], [9.265, 2.991, 19.578], [7.821, 6.531, 17.946], [0.864, 8.227, 15.869], [5.693, 8.262, 22.164], [5.297, 3.197, 18.179], [9.27, 6.498, 19.542], [5.33, 6.61, 17.925], [4.276, 10.011, 21.681], [4.005, 6.514, 19.536], [1.438, 4.767, 18.44], [8.28, 10.01, 23.264], [7.137, 4.759, 23.691], [1.428, 1.295, 18.179], [9.578, 1.259, 23.634], [4.327, 4.76, 23.64], [1.554, 6.508, 21.873], [5.69, 1.261, 22.165], [6.337, 8.635, 16.048], [5.081, 1.175, 16.42], [3.029, 6.507, 23.265], [3.026, 3.008, 23.264], [9.33, 10.023, 19.506], [9.523, 6.507, 21.674], [4.326, 8.258, 23.637], [2.671, 6.284, 17.87], [1.883, 4.758, 23.686], [0.128, 8.281, 19.923], [5.306, 1.236, 20.045], [8.282, 6.508, 23.265], [7.136, 8.264, 23.691], [0.258, 1.304, 19.948], [3.965, 2.997, 19.636], [2.916, 8.259, 19.654], [4.275, 6.508, 21.681], [9.578, 4.756, 23.63], [4.275, 3.008, 21.682], [1.555, 3.01, 21.869], [9.578, 8.253, 23.633], [5.246, 9.701, 18.107], [7.934, 9.879, 17.981], [5.449, 8.183, 20.05], [2.841, 1.234, 19.642], [6.777, 8.256, 18.43], [0.183, 4.7, 20.048], [6.804, 6.512, 21.881], [4.362, 9.808, 16.228], [6.688, 4.771, 18.276], [9.078, 0.464, 14.96], [8.242, 1.28, 19.782], [5.316, 0.083, 14.215], [2.681, 3.101, 17.853], [0.106, 3.019, 17.975], [0.13, -0.246, 17.876], [2.787, 10.118, 17.6], [9.352, 2.463, 16.052], [0.079, 6.269, 18.032], [6.055, 4.632, 16.131], [1.118, 1.308, 13.038], [8.149, 4.725, 19.737], [1.338, 8.191, 18.044], [0.672, 10.153, 14.88], [1.976, 6.904, 14.745], [2.567, 4.651, 14.995], [7.303, 9.754, 14.375], [2.866, 4.744, 19.892], [2.896, -0.145, 14.806], [4.303, 3.227, 16.109], [5.518, 6.668, 15.783], [-0.241, 3.786, 14.636], [6.576, 1.214, 18.224], [8.161, 8.239, 19.872]]}, "notes_on_the_results": {"known_limit": "Where our DFT code holds a lanthanide's 4f shell in the core, it uses pslibrary's PAW files with an added f projector. That projector was set by agreement with VASP, so a repeat in VASP isn't wholly independent. "}, "run_times": ["melt and quench of 2 cells with the learned potential PET-MAD, 64 runs (164 atoms): 3,714 to 6,602 s each on 4 vCPUs (AMD EPYC).", "r²SCAN relaxation in our DFT code, 128 runs (164 atoms): 125 to 1,239 s each on 16 vCPUs (AMD EPYC, Intel Xeon).", "HSE06 single point in our DFT code, 4 runs (164 atoms): 522 to 854 s each on 16 vCPUs (AMD EPYC, Intel Xeon)."]}